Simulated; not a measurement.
{"formula": "Cu3(P2O7)2", "space_group": "P-1", "property": "orbital make-up of the electronic states", "method": {"name": "r²SCAN, with Löwdin's projections of the states", "program": "our DFT code", "known_error": "In our tests on 61 crystals, our DFT code and VASP agreed within 0.05 eV on a centre and 1 point on a share nine times in ten, but another choice of orbitals often changes a share by 10 to 60% of itself, and typically moves a centre by 0.1 eV, or by 0.3 for an early metal's d and 0.7 for a metal's p."}, "notes": ["Our DFT code projects the states on free atoms' orbitals, made orthogonal by Löwdin's method, and our own script averages over energy, so counts and shares are approximate.", "A shell's centre is the mean energy of the middle 80% of its filled states, over all its element's atoms, and its marks are the means around their 10% and 90% points. Its count includes its share of the bonds, so a formally empty shell has one too.", "What a shell has below the lowest energy that is counted, as in the 2s bands of N, O and F, is left out, so its count can be short.", "Energies are from the valence-band top, and states are counted down to −12 eV. A shell may have gaps between its marks, so its centre is a mean and needn't be a level. Weight in a distant band can pull a mark far out, and the centre too.", "The shares of the highest filled and the lowest empty state are means over any states that are degenerate with them. Those within 0.3 eV can differ, since a flatter band nearby can outweigh that state.", "The rest of the states lies in shells that aren't named, such as most elements' outer s, or in no orbital, as between the atoms. Most metals' empty p shells aren't projected on, so their neighbours' counts and shares take in part of that weight.", "The remaining notes are on the crystal's structure and ground state.", "r²SCAN can choose the wrong magnetic order, or give one to a crystal that really has none."], "caution": "The crystal's structure or ground state is in some doubt; see the notes after the results.", "values": {"filled_shells": {"Cu 3d": {"electrons_per_atom": 9.1, "centre_eV": -2.48, "lower_mark_eV": -5.4, "upper_mark_eV": -0.6}, "P 3p": {"electrons_per_atom": 1.1, "centre_eV": -5.81, "lower_mark_eV": -9.3, "upper_mark_eV": -2.2}, "O 2p": {"electrons_per_atom": 5.0, "centre_eV": -3.48, "lower_mark_eV": -7.5, "upper_mark_eV": -0.8}}, "shares_within_0.3_eV_of_the_valence_band_top_percent": {"Cu 3d": 48, "O 2p": 47, "P 3p": 1, "the rest": 4}, "shares_within_0.3_eV_of_the_conduction_band_bottom_percent": {"O 2p": 51, "Cu 3d": 41, "P 3p": 1, "the rest": 6}, "shares_of_the_highest_filled_state_percent": {"O 2p": 60, "Cu 3d": 33, "P 3p": 1, "the rest": 6}, "shares_of_the_lowest_empty_state_percent": {"O 2p": 47, "Cu 3d": 44, "P 3p": 2, "the rest": 7}, "other_spins_edge_below_the_valence_band_top_eV": 0.03, "other_spins_edge_above_the_conduction_band_bottom_eV": 0.03, "top_and_bottom_have_opposite_spins": true}, "structure": {"cell": {"a": 4.564, "b": 7.156, "c": 8.121, "alpha": 72.32, "beta": 76.46, "gamma": 76.07}, "sites": [["Cu", "1a", 0, 0, 0], ["Cu", "2i", 0.0241, 0.735, 0.4556], ["P", "2i", 0.3558, 0.3427, 0.7814], ["P", "2i", 0.4059, 0.7686, 0.7029], ["O", "2i", 0.1941, 0.225, 0.9483], ["O", "2i", 0.2193, 0.3899, 0.6138], ["O", "2i", 0.2432, 0.2633, 0.3376], ["O", "2i", 0.2712, 0.8441, 0.5335], ["O", "2i", 0.32, 0.5573, 0.8133], ["O", "2i", 0.2991, 0.7484, 0.2475], ["O", "2i", 0.288, 0.912, 0.8147]], "relaxed_in": "r²SCAN", "starting_structure": "a calculated one from the Alexandria database"}, "ground_state": {"method": "r²SCAN", "program": "our DFT code", "energy_above_hull_meV_per_atom": 53, "magnetic_order": "ferromagnetic", "kind_of_order_is_decided_in_this_method": false}, "notes_on_the_results": {"notes": ["The remaining notes are on the crystal's structure and ground state.", "The magnetic order is undecided, since the lowest states are too close to rank with confidence.", "Without a U, the gap in r²SCAN of a compound with moments on an open d shell can be several times too narrow."]}, "run_times": {"this_property": ["Our DFT code, r²SCAN single point with density of states (21 atoms, 140 k-points, 936-point k-mesh for the density of states, spin-polarised): 2.5 min on 16 vCPUs (AMD EPYC)."]}}